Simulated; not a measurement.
{"film": "amorphous InGaZnO₄ (cooled at 270 K/ps)", "defect": "one added H", "series": "Added H atoms in amorphous InGaZnO₄ (cooled at 270 K/ps), from site to site", "method": "Plane-wave PAW DFT in our DFT code, at the one k-point (¼, ¼, ¼) and at the film's own fixed lattice. r²SCAN found the structures, with the middle of a smooth cutoff at 330 eV in the searches and then at 540 eV. HSE06, DD-PBE0 and HISS are single points at those structures, at 510 eV. DD-PBE0 has 1/ε∞ = 0.279 of exact exchange, by the film's calculated ε∞, and HISS is a double range-separated hybrid. An even number of electrons was relaxed without spin, and then tested for a lower magnetic state in r²SCAN, but in the hybrids only at saddles with a narrow gap. \"HSE06, relaxed\" is no single point, but has each structure converged again in HSE06. At each charge DFT relaxed starting structures about the site, and for a full shell that stayed there a learned potential proposed more. The lowest form at the site was taken, which needn't be the lowest in the cell. Where hops were searched, it then settled, step by step, into any lower minimum that it reaches with its electrons kept, either over less than 0.2 eV or, if that minimum is no hop away, by a way no higher than its lowest hop. Values are for the settled form unless they say otherwise. H was searched throughout one sphere, of radius 3.5 Å about an O, so its forms lie at different places. At +1 it's a hydroxyl. At −1 it was searched as H⁻ on metal, and separately as a hydroxyl beside two electrons that metals trap within 4.2 Å of the H, and a level takes the lower of those in each method unless it says otherwise. That second search mostly began by drawing two metals together as the O between them made way. It had no learned potential, hops or settling, so how fast its form arises is unknown, and charge 0 wasn't started from it. A formation energy has the Fermi level at the conduction edge, counts O from ½O₂ and H from ½H₂ at rest, and has Kumagai and Oba's correction for a charge's images. A level (q/q′) is the Fermi level at which those charges tie. Levels are counted from the same method's conduction edge in the perfect cell, with its atoms at rest, so a negative one is in the gap and a positive one in the band. That edge is at Γ, from a 2×2×2 mesh. Electrons that spread over more than a quarter of the atoms are the band's, and give no value. Atoms' shares and charges, lengths and harmonic wavenumbers are r²SCAN's. A free energy adds the ideal gas and three modes for each atom that comes or goes, and no other change in the film's vibrations or edges. To see whether the glass itself had relaxed, each full shell's form was undone, with any missing O put back in the best of up to 25 holes. A form one hop away wasn't, and may include such a gain. It's the end of one of the lowest few hops, and others may end lower. In, Ga and Zn count as bonded to O within 2.65, 2.35 and 2.5 Å, and to H within 2.45, 2.2 and 2.25. A bond to O is broken or made if it passes that by 0.15 Å on both sides. Coordinates are in Å from the O, the vacant site, the H or the middle of two H.", "film's_making": "The film is modelled by 8 cubic, periodic and stoichiometric cells of 168 atoms, with no surface and no hydrogen of their own. A learned potential cooled each from a melt, at 270 K/ps from 1,900 to 700 K, at no pressure. r²SCAN relaxed the cells to zero pressure, though a cube keeps a shear stress of about 1 GPa, and aged them: it put a vacancy (neutral, and +2) or a proton at each O, or a hydride beside each metal atom, relaxed, undid that and relaxed again, and kept any form that was over 0.04 eV lower with no O–O or metal–metal bond. A wider search can still find lower ones. A sputtered or ALD film isn't made so, and its structure may differ.", "known_errors": "At 34 sites r²SCAN's search was repeated with twice the effort and another seed. Of their 60 forms, 49 kept their energy within 0.05 eV. Seven came out lower, by up to 0.4 eV (about 30% of r²SCAN's gap), and four higher, by up to 0.75. Forms in five compositions were relaxed again in cells eight times as large, in r²SCAN at the lower cutoff and with no new search. Some bare vacancies then gave their electrons to the band, and fell by 0.4 to 1.5 eV (30% of r²SCAN's gap or more), so the small cell can hold forms that a film wouldn't. They were all three neutral ones whose filled level lay within 0.3 eV of the conduction edge, three of 13 from there to 0.7, and seven of nine at +1 within 0.6, but none of 13 deeper forms. With electrons kept at the defect, 39 levels moved by 0.05 eV (root mean square; 4% of that gap), and 81 formation energies by 0.06, but 20 others, in which more than five atoms move over 0.5 Å, by 0.18 (15%). At the same structures, 16 r²SCAN levels differed in VASP by 0.04 eV, and 40 formation energies by 0.07 (root mean squares; 3 and 5% of the gap). From each method's conduction edge, 29 levels lay on average 0.57 eV higher in r²SCAN than in the RPA with G₀W₀'s edge, and 0.40 higher in HSE06 (19 and 14% of G₀W₀'s gap). DD-PBE0's and HISS's differed from the RPA's by 2 and 5% of it (root mean squares), though their gaps are 17% wider. Those tests were made before the hydroxyl was searched at −1. With about twice the starts its energy stayed within 0.05 eV at 17 of 24 sites, fell at six, by up to 0.3 eV (about 25% of r²SCAN's gap), and rose at one, by 0.4. A site then also starts from the whole cell's other minima, which lowered about one in eight, by a median of 0.3 eV and up to 1.2. Others may be missed by as much. In cells eight times as large, 20 forms with two electrons trapped beside one H were relaxed again too. Five of the nine whose filled level lay over r²SCAN's conduction edge or within 0.3 eV of it gave them to the band, but none of 11 deeper ones. With their electrons kept, their levels moved by 0.05 eV (root mean square; 3% of r²SCAN's gap). With the hydroxyl, 13 r²SCAN levels differed in VASP by 0.02 eV (2% of the gap), and 11 lay on average 0.57 eV over the RPA's, HSE06's 0.36 over, DD-PBE0's 0.04 under and HISS's 0.06 over (19, 12, 1 and 2% of G₀W₀'s gap). The correction for images puts its whole charge at the H, which by a model of two point charges lowers its level by about 0.02 eV.", "lab_check": "We found no measured thermodynamic level or formation energy of this defect in an amorphous film, so those and their trends with composition are unchecked. r²SCAN and HSE06 make H a shallow donor in crystalline ZnO, In₂O₃ and β-Ga₂O₃, as H or muonium is observed to be, while DD-PBE0 and HISS put its (+1/−1) level 0.3 eV under β-Ga₂O₃'s conduction edge. In dense amorphous InGaZnO₄ each method makes the lowest H⁺ stabler than the lowest H⁻ up to the conduction edge, in all eight cells, and in HSE06 no neutral atom was stable at any of 58 sites, as measured carriers and muons imply. A hydroxyl beside two trapped electrons, which was searched after that check, is stabler than the cell's lowest H⁺ at the edge in one of them in DD-PBE0 and HISS, and in none in r²SCAN or HSE06. With no bar set, H⁻'s filled level there (at the 50 or so sites where it stood out from the valence band) was on average 27% shallower in HSE06 than a measured state that grows with H but may be OH's, and 3 to 6% deeper in HISS and DD-PBE0. Five of hydrogen's harmonic wavenumbers in crystalline ZnO and In₂O₃ were 5.3% from measured ones in r²SCAN (root mean square, with the stretches' anharmonicity taken out), which just misses our bar of 5%. HSE06's gap of amorphous InGaZnO₄ is 21% under measured ones, and DD-PBE0's and HISS's are 8 to 9% over.", "cell": {"atoms": "In24 Ga24 Zn24 O96", "side_Å": 12.9, "film's_density_g/cm³": 5.75}, "site": "cell 7, site 73, an O that was chosen at random, apart from its cell's others", "cell's_gap_eV": {"r²SCAN": 1.48, "HSE06": 2.6, "DD-PBE0": 3.58, "HISS": 3.5, "HSE06, relaxed": 2.66}, "calculated_static_permittivity_in_the_correction": 12.3, "charges": [{"charge": "+1", "starting_structures": "58, of which 10 went to another place or bonding", "hydrogen_is": "a hydroxyl", "hydrogen": [{"nearest_O_Å": 0.972, "next_O_Å": 2.5, "between_those_O_Å": 2.92, "nearest_O's_metals": "In at 2.15 Å (5 O), In at 2.19 Å (6 O)", "Bader_charge_e": 0.59}], "from_the_chosen_site_Å": 4.06, "film's_change": {"furthest_move": "Zn by 0.37 Å"}, "atoms_within_3.5_Å_xyz": "H 0.00 0.00 0.00; O 0.22 0.58 -0.75; O -1.35 1.40 1.57; Zn -2.17 1.51 -0.11; In 0.40 -0.67 -2.53; In 2.02 1.70 -0.39; O -0.43 -2.27 -1.36; O -1.57 -1.86 1.27; O 2.96 0.26 0.80; O 1.15 -1.28 2.69; Ga -0.09 2.55 2.19; Ga -0.61 -1.89 2.78; O 2.13 -1.83 -2.00; O 1.38 2.95 1.15", "H's_wavenumbers_cm⁻¹": [3667, 864, 717], "formation_energy_eV": {"r²SCAN": -0.92, "HSE06": -0.73, "DD-PBE0": -0.34, "HISS": -0.43, "HSE06, relaxed": -0.71}, "of_which_the_images'_correction_in_r²SCAN_eV": 0.12, "to_add_for_a_free_energy_eV": {"for its H, against 0.05 bar of H₂": {"100 °C": 0.44, "250 °C": 0.56}}}, {"charge": "0", "searched_without": "any start from the hydroxyl beside trapped electrons, which with one electron may be a form too, and the lowest", "starting_structures": "2, of which 2 gave electrons to the conduction band", "no_form": "r²SCAN found none here, and the hybrids weren't tried."}, {"charge": "−1", "searched_as": "H⁻ on metal", "starting_structures": "45, of which 15 went to another place or bonding and 10 gave electrons to the conduction band", "hydrogen_is": "H on metal", "hydrogen": [{"nearest_O_Å": 2.453, "its_metals": "Ga at 1.72 Å (4 O), In at 1.97 Å (4 O)", "Bader_charge_e": -0.49}], "from_the_chosen_site_Å": 2.98, "film's_change": {"furthest_move": "O by 0.55 Å", "move_over_0.5_Å": "1 O"}, "atoms_within_3.5_Å_xyz": "H 0.00 0.00 0.00; Ga 0.88 -1.39 -0.49; In -0.93 1.49 0.90; O -0.75 -2.12 -0.99; O 1.92 -0.11 -1.56; O 0.11 0.40 2.49; In -2.40 -0.68 -1.10; O 1.24 -2.14 1.22; O 1.98 1.89 0.69; O -0.59 2.69 -0.76; O -2.77 0.66 0.46; O -1.49 0.64 -2.48; Ga 2.35 1.69 -1.10; Ga 1.81 1.05 2.35; In 0.00 -1.66 2.86; Ga -0.29 2.11 -2.62", "H's_wavenumbers_cm⁻¹": [1574, 792, 752], "highest_filled_Kohn–Sham_level_with_over_8%_on_H,_where_near_or_over_the_valence_edge_eV": {"HSE06": -2.26, "DD-PBE0": -3.22, "HISS": -3.1, "HSE06, relaxed": -2.28}, "formation_energy_eV": {"r²SCAN": 1.17, "HSE06": 1.04, "DD-PBE0": 0.62, "HISS": 0.69, "HSE06, relaxed": 1.0}, "of_which_the_images'_correction_in_r²SCAN_eV": 0.12, "a_lower_form_one_hop_away": {"hop": "H moves among the metals", "barrier_in_r²SCAN_eV": 0.53, "formation_energy_eV": {"r²SCAN": 1.1, "HSE06": 0.83, "DD-PBE0": 0.36, "HISS": 0.25}}, "to_add_for_a_free_energy_eV": {"for its H, against 0.05 bar of H₂": {"100 °C": 0.31, "250 °C": 0.43}}}, {"charge": "−1", "searched_as": "a hydroxyl beside two trapped electrons", "starting_structures": "97, of which 58 gave electrons to the conduction band, 12 went to another place or bonding and 1 trapped their charge elsewhere in the film", "hydrogen_is": "a hydroxyl", "hydrogen": [{"nearest_O_Å": 1.016, "next_O_Å": 1.57, "between_those_O_Å": 2.55, "nearest_O's_metals": "Ga at 1.91 Å (3 O), In at 2.31 Å (6 O), In at 2.44 Å (5 O)", "Bader_charge_e": 0.62}], "trapped_electrons": {"of_the_highest_filled_level": "Ga with 3 O has 20% (and gains 0.66 e), Ga with 3 O has 18% (and gains 0.57 e)", "closest_of_those_metals": "Ga–Ga at 2.37 Å, against 3.30 in the perfect film"}, "from_the_chosen_site_Å": 2.68, "film's_change": {"furthest_move": "O by 1.46 Å", "move_over_0.5_Å": "2 O and 1 Ga", "bonds_broken": "1 In–O and 2 Ga–O", "bonds_made": "1 In–O and 1 Ga–O"}, "atoms_within_3.5_Å_xyz": "H 0.00 0.00 0.00; O -0.77 -0.36 0.55; O 1.42 0.17 -0.63; Ga -0.22 -2.18 0.63; Ga 1.79 1.93 -0.14; O -2.20 0.79 -1.54; In -1.50 1.55 1.88; Ga -0.89 2.21 -1.65; O 1.34 2.03 1.65; O -1.19 2.72 0.22; O 1.26 -2.66 -0.45; Zn 1.65 -0.11 -2.53; In -2.99 -0.56 -0.07; Ga 2.76 -1.39 -0.33; O 0.92 2.76 -1.57; O 0.54 -2.33 2.37; O -0.40 0.43 3.34; Ga -1.59 -0.43 -3.00; O 0.15 -1.29 -3.23", "H's_wavenumbers_cm⁻¹": [2752, 1187, 933], "trapped_electrons'_Kohn–Sham_level_eV": {"r²SCAN": -0.92, "HSE06": -1.65, "DD-PBE0": -2.56, "HISS": -2.33, "HSE06, relaxed": -1.62}, "formation_energy_eV": {"r²SCAN": 1.1, "HSE06": 0.87, "DD-PBE0": 0.44, "HISS": 0.48, "HSE06, relaxed": 0.84}, "of_which_the_images'_correction_in_r²SCAN_eV": 0.11, "to_add_for_a_free_energy_eV": {"for its H, against 0.05 bar of H₂": {"100 °C": 0.42}}, "relaxed_at_+1,_in_r²SCAN_at_the_lower_cutoff": {"over_the_form_given_at_+1_eV": 1.45, "film's_furthest_atom_from_its_first_place_Å": 1.23}}], "level_(+1/−1)_from_the_conduction_edge_eV": {"r²SCAN": 1.01, "HSE06": 0.8, "DD-PBE0": 0.39, "HISS": 0.45, "HSE06, relaxed": 0.77}, "that_level_with_each_form_at_−1_eV": {"searched as H⁻ on metal": {"r²SCAN": 1.05, "HSE06": 0.89, "DD-PBE0": 0.48, "HISS": 0.56, "HSE06, relaxed": 0.86}, "searched as a hydroxyl beside two trapped electrons": {"r²SCAN": 1.01, "HSE06": 0.8, "DD-PBE0": 0.39, "HISS": 0.45, "HSE06, relaxed": 0.77}}, "that_level_with_the_lower_forms_one_hop_away_eV": {"r²SCAN": 1.01, "HSE06": 0.78, "DD-PBE0": 0.35, "HISS": 0.34, "HSE06, relaxed": 0.77}, "stable_charge_at_the_conduction_edge,_before_any_hop": {"r²SCAN": "+1", "HSE06": "+1", "DD-PBE0": "+1", "HISS": "+1", "HSE06, relaxed": "+1"}, "those_methods_agree_on_it": true, "notes": ["At charge +1, it settled outside the places or the bonding that were searched, and the values are for where it went.", "In the second form at −1, a start whose charge was trapped further off, and so doesn't count as this defect's, lay 0.4 eV lower in the search.", "In the second form at −1, the film doesn't go back once the defect is undone, but in r²SCAN stays 0.89 eV over where it began."], "note_on_the_runs": "A run of rough relaxations has up to four, with the time of all and the steps of the longest.", "run_times": ["rough r²SCAN relaxations of a search, in our DFT code, 33 runs (168 to 169 atoms): 44 to 607 s each on 8 vCPUs (AMD EPYC, Intel Xeon).", "relaxations with a learned potential, and not DFT, 2 runs (169 atoms): 6 to 7 s each on one shared H100.", "r²SCAN relaxation and single point, in our DFT code, 4 runs (168 to 169 atoms): 248 to 386 s each on 8 vCPUs (AMD EPYC, Intel Xeon).", "single points in HSE06, DD-PBE0, HISS, with the search for lower states, in our DFT code, 3 runs (168 to 169 atoms): 37 to 39 s each on one H200.", "HSE06 relaxation and single point, in our DFT code, 3 runs (168 to 169 atoms): 21 to 27 s each on one H200.", "r²SCAN force constants by finite differences, in our DFT code, 3 runs (169 atoms): 343 to 446 s each on 8 vCPUs (AMD EPYC).", "the molecule H₂ in each method, in our DFT code (2 atoms): 52 s on one H200.", "rough r²SCAN relaxations of a search, in our DFT code, 27 runs (168 to 169 atoms): 241 to 2,006 s each on 4 vCPUs (AMD EPYC, Intel Xeon).", "single points in HSE06, DD-PBE0, HISS, with the search for lower states, in our DFT code (169 atoms): 45 s on one H100.", "HSE06 relaxation and single point, in our DFT code (169 atoms): 31 s on one H100.", "r²SCAN relaxation and single point, in our DFT code (168 atoms): 13 s on one H200.", "single points in r²SCAN, HSE06, DD-PBE0, HISS, with the search for lower states, in our DFT code (168 atoms): 123 s on one H200.", "single points in HSE06, with the search for lower states, in our DFT code (168 atoms): 37 s on one H200."]}